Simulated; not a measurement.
{"formula": "Ba2GaSe4", "space_group": "P2_1/c", "property": "cell", "units": {"volume": "Å³ per atom", "a": "Å", "b": "Å", "c": "Å", "β": "degrees"}, "notes": ["A calculated cell leaves out zero-point and thermal expansion, unless its method names them.", "The starting structure is a calculated one from the Materials Project, with 56 atoms in the primitive cell.", "A method without structure_from relaxed the crystal itself. Its time sums all of its runs on this crystal, with any search of magnetic orders. A method with structure_from starts from that ground state, whose runs its time leaves out, and so does one with relaxed_again_from, which then relaxes the crystal by its own method. Runs on elements and free atoms, which many crystals share, are mostly left out too. Machines differ, so like runs' times can differ severalfold. K-points are counted before symmetry."], "calculated": {"the local density approximation": [{"method": "LDA", "program": "our DFT code", "values": {"volume": 28.55, "a": 12.976, "b": 6.326, "c": 20.104, "β": 104.37}, "vCPU_hours": 2.0, "longest_run": "Our DFT code, LDA single point with band energies (56 atoms, 18 k-points, bands at 44 k-points): 2.8 min on 16 vCPUs (Intel Xeon)"}], "GGAs": [{"method": "AM05", "program": "VASP 6.6.1", "values": {"volume": 30.34, "a": 13.192, "b": 6.44, "c": 20.627, "β": 104.14}}, {"method": "BLYP", "program": "our DFT code", "values": {"volume": 34.05, "a": 13.631, "b": 6.652, "c": 21.753, "β": 104.83}, "vCPU_hours": 1.7, "longest_run": "Our DFT code, BLYP single point with band energies (56 atoms, 6 k-points, bands at 37 k-points): 97 s on 16 vCPUs (Intel Xeon)"}, {"method": "PBE", "program": "VASP 6.6.1", "values": {"volume": 31.65, "a": 13.361, "b": 6.518, "c": 21.007, "β": 104.31}}, {"method": "PBE", "program": "our DFT code", "values": {"volume": 31.63, "a": 13.359, "b": 6.52, "c": 20.988, "β": 104.32}, "vCPU_hours": 1.2, "longest_run": "Our DFT code, PBE single point with band energies (56 atoms, 8 k-points, bands at 42 k-points): 1.9 min on 16 vCPUs (Intel Xeon)"}, {"method": "PBEsol", "program": "our DFT code", "values": {"volume": 29.65, "a": 13.124, "b": 6.398, "c": 20.398, "β": 104.26}, "vCPU_hours": 1.2, "longest_run": "Our DFT code, PBEsol single point with band energies (56 atoms, 18 k-points, bands at 44 k-points): 90 s on 16 vCPUs (AMD EPYC)"}, {"method": "PBEsol", "program": "VASP 6.6.1", "values": {"volume": 29.68, "a": 13.13, "b": 6.399, "c": 20.411, "β": 104.28}}, {"method": "revPBE", "program": "our DFT code", "values": {"volume": 32.98, "a": 13.516, "b": 6.597, "c": 21.363, "β": 104.2}, "vCPU_hours": 2.1, "longest_run": "Our DFT code, revPBE relaxation (56 atoms, 8 k-points, 6 steps): 2.8 min on 16 vCPUs (Intel Xeon)"}, {"method": "RPBE", "program": "our DFT code", "values": {"volume": 33.48, "a": 13.573, "b": 6.625, "c": 21.509, "β": 104.21}, "vCPU_hours": 1.5, "longest_run": "Our DFT code, RPBE single point with band energies (56 atoms, 6 k-points, bands at 37 k-points): 81 s on 16 vCPUs (AMD EPYC)"}], "GGAs with dispersion forces": [{"method": "BEEF-vdW", "program": "VASP 6.6.1", "values": {"volume": 32.32, "a": 13.46, "b": 6.56, "c": 21.179, "β": 104.56}}, {"method": "optB86b-vdW", "program": "VASP 6.6.1", "values": {"volume": 30.3, "a": 13.232, "b": 6.438, "c": 20.57, "β": 104.46}}, {"method": "optB88-vdW", "program": "VASP 6.6.1", "values": {"volume": 30.83, "a": 13.292, "b": 6.47, "c": 20.743, "β": 104.6}}, {"method": "PBE+D3", "program": "our DFT code", "values": {"volume": 29.99, "a": 13.17, "b": 6.407, "c": 20.568, "β": 104.61}, "vCPU_hours": 1.3, "longest_run": "Our DFT code, PBE+D3 single point with band energies (56 atoms, 8 k-points, bands at 33 k-points): 94 s on 16 vCPUs (Intel Xeon)"}, {"method": "rev-vdW-DF2", "program": "VASP 6.6.1", "values": {"volume": 30.39, "a": 13.241, "b": 6.444, "c": 20.6, "β": 104.51}}, {"method": "revPBE+D3", "program": "our DFT code", "values": {"volume": 29.72, "a": 13.124, "b": 6.378, "c": 20.577, "β": 104.9}, "vCPU_hours": 1.6, "longest_run": "Our DFT code, revPBE+D3 single point with band energies (56 atoms, 8 k-points, bands at 34 k-points): 1.8 min on 16 vCPUs (Intel Xeon)"}, {"method": "rVV10", "program": "VASP 6.6.1", "values": {"volume": 31.42, "a": 13.363, "b": 6.508, "c": 20.921, "β": 104.75}}, {"method": "vdW-DF-cx", "program": "VASP 6.6.1", "values": {"volume": 29.74, "a": 13.162, "b": 6.402, "c": 20.405, "β": 104.41}}, {"method": "vdW-DF2", "program": "VASP 6.6.1", "values": {"volume": 33.85, "a": 13.654, "b": 6.657, "c": 21.594, "β": 105.04}}, {"method": "vdW-DF3-opt2", "program": "VASP 6.6.1", "values": {"volume": 30.14, "a": 13.212, "b": 6.429, "c": 20.523, "β": 104.5}}], "meta-GGAs": [{"method": "LAK", "program": "VASP 6.6.1", "values": {"volume": 32.4, "a": 13.446, "b": 6.549, "c": 21.311, "β": 104.78}}, {"method": "MS2", "program": "VASP 6.6.1", "values": {"volume": 30.88, "a": 13.272, "b": 6.464, "c": 20.789, "β": 104.15}}, {"method": "revTPSS", "program": "VASP 6.6.1", "values": {"volume": 30.75, "a": 13.287, "b": 6.474, "c": 20.637, "β": 104.05}}, {"method": "r²SCAN", "program": "our DFT code", "values": {"volume": 31.15, "a": 13.314, "b": 6.484, "c": 20.85, "β": 104.3}, "vCPU_hours": 1.4, "longest_run": "Our DFT code, r²SCAN single point with band energies (56 atoms, 8 k-points, bands at 44 k-points): 1.8 min on 16 vCPUs (AMD EPYC)"}, {"method": "r²SCAN", "program": "VASP 6.6.1", "values": {"volume": 31.15, "a": 13.313, "b": 6.484, "c": 20.857, "β": 104.34}}, {"method": "r²SCAN+D3", "program": "our DFT code", "values": {"volume": 30.42, "a": 13.226, "b": 6.439, "c": 20.654, "β": 104.39}, "vCPU_hours": 2.0, "longest_run": "Our DFT code, r²SCAN+D3 single point with band energies (56 atoms, 8 k-points, bands at 33 k-points): 3.5 min on 16 vCPUs (Intel Xeon)"}, {"method": "r²SCAN+D4", "program": "our DFT code", "values": {"volume": 30.65, "a": 13.254, "b": 6.454, "c": 20.716, "β": 104.36}, "vCPU_hours": 1.3, "longest_run": "Our DFT code, r²SCAN+D4 single point with band energies (56 atoms, 8 k-points, bands at 44 k-points): 1.8 min on 16 vCPUs (AMD EPYC)"}, {"method": "r²SCAN+rVV10", "program": "our DFT code", "values": {"volume": 30.38, "a": 13.229, "b": 6.438, "c": 20.62, "β": 104.36}, "vCPU_hours": 1.3, "longest_run": "Our DFT code, r²SCAN+rVV10 single point with band energies (56 atoms, 8 k-points, bands at 34 k-points): 77 s on 16 vCPUs (AMD EPYC)"}, {"method": "r²SCAN-L", "program": "VASP 6.6.1", "values": {"volume": 30.92, "a": 13.285, "b": 6.466, "c": 20.813, "β": 104.4}}], "hybrid functionals": [{"method": "B3LYP", "program": "our DFT code", "values": {"volume": 33.12, "a": 13.514, "b": 6.583, "c": 21.554, "β": 104.72}, "vCPU_hours": 5.3, "longest_run": "Our DFT code, B3LYP relaxation (56 atoms, 3 k-points, 6 steps): 3.9 min on 32 vCPUs (Intel Xeon)"}, {"method": "HSE06", "program": "our DFT code", "values": {"volume": 31.18, "a": 13.296, "b": 6.476, "c": 20.918, "β": 104.18}, "vCPU_hours": 4.1, "longest_run": "Our DFT code, HSE06 relaxation (56 atoms, 3 k-points, 6 steps): 3.5 min on 32 vCPUs (AMD EPYC)"}, {"method": "HSE06+D3", "program": "our DFT code", "values": {"volume": 29.08, "a": 13.04, "b": 6.343, "c": 20.341, "β": 104.55}, "vCPU_hours": 4.8, "longest_run": "Our DFT code, HSE06+D3 relaxation (56 atoms, 4 k-points, 5 steps): 3.6 min on 32 vCPUs (AMD EPYC)"}, {"method": "HSEsol", "program": "our DFT code", "values": {"volume": 29.86, "a": 13.133, "b": 6.394, "c": 20.549, "β": 104.28}, "vCPU_hours": 19, "longest_run": "Our DFT code, HSEsol relaxation (56 atoms, 3 k-points, 5 steps): 21 min on 32 vCPUs (AMD EPYC)"}, {"method": "PBE0", "program": "our DFT code", "values": {"volume": 31.14, "a": 13.29, "b": 6.472, "c": 20.91, "β": 104.21}, "vCPU_hours": 4.8, "longest_run": "Our DFT code, PBE0 relaxation (56 atoms, 3 k-points, 6 steps): 4.2 min on 32 vCPUs (AMD EPYC)"}, {"method": "r²SCAN0", "program": "our DFT code", "values": {"volume": 30.95, "a": 13.277, "b": 6.461, "c": 20.844, "β": 104.26}, "vCPU_hours": 3.4, "longest_run": "Our DFT code, r²SCAN0 relaxation (56 atoms, 3 k-points, 6 steps): 2.4 min on 32 vCPUs (AMD EPYC)"}, {"method": "r²SCANh", "program": "our DFT code", "values": {"volume": 31.07, "a": 13.291, "b": 6.471, "c": 20.879, "β": 104.34}, "vCPU_hours": 3.8, "longest_run": "Our DFT code, r²SCAN single point with band energies (56 atoms, 8 k-points, bands at 44 k-points): 3.1 min on 16 vCPUs (Intel Xeon)"}]}, "without_a_value": [{"methods": ["HSE06 in VASP"], "why": "It gave no result. The cell is over our size limit for HSE06 in VASP, which counts its volume, electrons and k-points."}, {"methods": ["r²SCAN in ABINIT"], "why": "It gave no result. Our own script stopped ABINIT's run of band energies, because its log had been silent for 30 minutes. But ABINIT logs only the first k-point of such a run, so it was probably still working. That is listed as an error, though the stop was ours."}, {"methods": ["SCAN in VASP"], "why": "It gave no result. It was stopped before it finished."}, {"methods": ["OFR2 in VASP"], "why": "Our set-up doesn't run it."}]}